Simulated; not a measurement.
{"material": "amorphous SiO₂/largely crystalline HfO₂ with an oxide layer of 50% Yb and 50% Zr, at 3.6×10¹⁴ cations/cm²", "family": "thinner and thicker dipole layers between amorphous silica and largely crystalline hafnia", "design": {"dopant": "Zr", "codopant": "Yb", "share": 50, "cations": 4}, "added_cations_1e14_per_cm2": {"Yb": 1.81, "Zr": 1.81}, "method": "Learned potentials made this structure. NEP89 quenched the two films, and PET-MAD relaxed them, and then, with every mass set to 25 u, melted the middle of the stack at 5000 K, held it at 3200 K for 4.5 ps, cooled it to 1400 K in 9 ps and then to 100 K, and relaxed it. r²SCAN in VASP at 420 eV (PAW, Γ point, dipole correction) then relaxed it for up to 12 steps, towards 0.12 eV/Å. Atoms tagged 0 stayed where the potentials put them, and those tagged 2 moved as one body. A threshold shift is the vacuum step of a blank, which is the same stack with a layer of HfO₂, less this stack's. The learned potential is poor for open 4f shells, so it melted Lu in place of Yb, and only the DFT relaxation tells the two apart. There Yb is trivalent, with its 4f electrons held in the core, so their levels are left out of the gap. Our DFT code has no PAW file of Eu, Gd or Yb with 4f in the core, so VASP calculated these cells. The undoped ones are our DFT code's. The blank's layer has as many cations as this one. What HSE06 adds to the blank is taken from a blank with eight. No cell was tested for whether bonds still join the silica to the hafnia.", "check_against_measurements": "At this dose the method failed its check. With La, Al and Y, mean shifts from the blank were 0.165 V off, where predicting no shift gives 0.166, though the three came out in the measured order. From the stack with no layer, which wasn't the check's zero, they were 0.05 V off. The measured values were interpolated or scaled from other doses, and the other elements and quantities are unchecked at this one. No measured shift was compared for Yb. No measured shift was compared for Zr.", "limits": "There is no silicon channel, gate metal or fixed charge, and the layer was put at the interface by hand. The potentials have no explicit long-range electrostatics. PET-MAD's energies favour large dipoles more than r²SCAN's do, so it probably exaggerates differences between layers. The slab's free faces can set its gap. The melt's height is fixed by an assumed volume for each oxide, which the added thickness mostly repeats.", "note": "This is one small glass. Its step scatters from glass to glass by 0.6 to 1.2 V, depending on the layer, so only the mean of many is a prediction. A state's shares are of its weight inside VASP's PAW spheres, and another division would give other shares.", "zero_of_the_shifts": "The blank only adds HfO₂ to HfO₂, which should shift nothing, yet its vacuum step lies 0.21 ± 0.05 V from that of the stack with no layer, for an unknown cause. So the zero of these shifts is unsure by about that much, and those from the blank were mostly more negative than the measured ones. This layer's mean shift is negative from the blank and positive from the stack with no layer, so the calculation doesn't show which way it moves a threshold.", "threshold_shift_of_all_cells_V": {"mean": -0.121, "standard_error": 0.069, "cells": 128, "mean_from_the_stack_with_no_layer": 0.092}, "r2SCAN": {"vacuum_step_hafnia_less_silica_eV": -0.853, "slab_gap_eV": 4.501, "highest_filled_state_shares": {"Si": 0.0, "O": 0.94, "Hf": 0.06, "Yb": 0.0, "Zr": 0.0}, "lowest_empty_state_shares": {"Si": 0.0, "O": 0.12, "Hf": 0.36, "Yb": 0.05, "Zr": 0.46}, "threshold_shift_V": -0.309, "largest_force_left_eV_per_angstrom": 0.149, "dopants": {"Yb": {"effective_coordination_number": 5.65, "oxygen_bond_angstrom": 2.2, "share_of_its_oxygens_on_Si": 0.58, "share_of_its_oxygens_on_Hf": 0.75}, "Zr": {"effective_coordination_number": 4.22, "oxygen_bond_angstrom": 1.997, "share_of_its_oxygens_on_Si": 0.67, "share_of_its_oxygens_on_Hf": 0.44}}, "Si_O_Si_bridges": 42, "oxygens_on_one_Si": 12, "O_O_bonds": 0}, "structure_from_the_learned_potentials": {"cell_angstrom": [10.5, 10.5, 28.0], "elements": "Si Si O O Si O O Si O Si Si Si O O O O Si Si O O O O Si O O O O O Si O Si O O O O O Si O Si O Si O O O O O O O O O Si O Si Si Si Si O Si O O O O O Si Si O O O O O O Si O Hf O Hf O O O O O O O O O Hf O Hf Hf O O O O O O Hf Hf O Hf Hf O O O O O O Hf Hf O Hf Hf Hf O O Hf O Hf O O Hf O Hf O O Hf Hf O Hf O O O O O O Hf O O O O Hf O Hf O O Yb O Zr Zr O O O O Yb O O", "tags": "01100001000110100010110101011010010101101011100000010111000111101101010122212111112121121221121211112112222111212221222222221211222111221122111111111111111", "positions_angstrom": [[4.136, 7.156, 6.348], [6.959, 9.706, 12.1], [7.703, 2.573, 11.031], [8.192, 3.64, 8.666], [0.783, 10.255, 6.0], [3.46, 0.611, 9.032], [5.888, 6.121, 8.567], [2.822, 6.442, 10.726], [10.328, 5.417, 7.945], [1.398, 2.364, 6.494], [1.23, 7.497, 5.919], [8.849, 5.548, 12.412], [7.615, 9.682, 13.601], [1.045, 3.868, 6.07], [2.609, 2.72, 10.138], [9.166, 0.664, 8.865], [3.33, 0.616, 7.425], [4.938, 7.411, 8.964], [7.724, 4.887, 13.351], [4.761, 0.127, 6.886], [6.036, 2.872, 13.025], [2.005, 7.016, 18.188], [5.347, 4.935, 7.545], [3.176, 0.448, 11.596], [4.253, 4.158, 8.454], [6.232, 0.592, 11.668], [7.31, 9.97, 7.101], [1.496, 6.454, 9.809], [9.248, 8.232, 11.121], [4.71, 5.647, 6.229], [8.702, 3.487, 10.185], [0.608, 2.029, 7.875], [0.932, 1.259, 5.365], [1.047, 0.598, 10.065], [3.703, 7.352, 7.907], [3.54, 5.006, 10.8], [5.804, 9.42, 7.169], [5.167, 2.846, 10.554], [0.828, 4.952, 14.241], [8.168, 1.87, 6.72], [10.492, 1.496, 9.264], [9.794, 10.191, 6.596], [0.103, 3.783, 15.066], [6.268, 3.86, 15.401], [2.633, 7.013, 12.244], [0.265, 6.257, 5.476], [1.03, 7.616, 7.549], [5.348, 8.243, 6.101], [2.071, 10.156, 7.018], [5.714, 8.797, 8.673], [7.937, 3.423, 7.093], [10.132, 2.757, 10.19], [8.584, 0.428, 7.343], [2.586, 1.091, 10.297], [3.903, 3.665, 9.968], [0.313, 9.381, 13.518], [6.418, 3.913, 6.916], [10.377, 4.962, 6.383], [2.784, 7.264, 5.491], [4.087, 7.482, 10.349], [10.447, 8.961, 11.98], [8.877, 4.895, 10.928], [10.293, 5.452, 13.108], [0.256, 6.779, 8.714], [6.242, 2.204, 11.581], [8.026, 9.292, 10.947], [2.973, 2.084, 6.795], [9.712, 7.628, 9.65], [0.846, 8.879, 5.149], [2.225, 4.453, 13.614], [8.918, 4.305, 6.138], [6.306, 4.245, 13.851], [3.483, 0.26, 22.787], [10.103, 7.257, 21.324], [5.969, 2.008, 21.023], [8.827, 5.634, 18.631], [5.967, 5.507, 21.031], [4.524, 7.34, 19.062], [4.664, 0.231, 19.23], [4.383, 9.492, 16.97], [9.565, 8.785, 17.011], [6.418, 7.501, 15.844], [0.718, 9.006, 21.031], [5.134, 5.33, 13.563], [0.716, 5.508, 21.037], [2.982, 10.059, 15.439], [9.492, 3.703, 19.055], [2.19, 2.008, 22.415], [5.63, 3.699, 17.261], [8.732, 3.756, 22.792], [8.692, 2.013, 20.828], [10.206, 8.406, 14.649], [2.17, 0.3, 18.693], [3.445, 2.015, 20.831], [6.958, 5.126, 17.908], [10.103, 3.758, 21.32], [3.126, 2.016, 18.769], [6.975, 2.301, 17.851], [0.542, 7.412, 16.58], [8.791, 1.816, 18.639], [5.968, 9.007, 21.028], [9.953, 7.27, 19.272], [4.622, 3.765, 19.186], [3.444, 9.006, 20.835], [3.481, 3.757, 22.79], [8.69, 5.507, 20.835], [2.189, 5.506, 22.42], [3.064, 9.034, 18.528], [6.72, 10.273, 15.942], [5.84, 0.497, 17.605], [2.189, 9.006, 22.419], [8.813, 8.986, 18.817], [8.732, 0.26, 22.782], [8.73, 7.257, 22.794], [7.438, 9.006, 22.416], [7.464, 7.471, 18.653], [10.106, 0.258, 21.315], [6.29, 3.756, 22.841], [3.44, 5.507, 20.834], [7.44, 2.008, 22.412], [3.48, 7.257, 22.788], [4.856, 0.258, 21.317], [6.293, 0.259, 22.841], [1.04, 3.756, 22.847], [3.099, 5.402, 18.714], [7.438, 5.506, 22.418], [4.378, 5.424, 17.1], [5.909, 6.851, 17.598], [1.043, 0.258, 22.842], [1.04, 7.26, 22.851], [6.29, 7.258, 22.844], [1.907, 9.516, 13.73], [9.471, 1.328, 16.66], [10.231, 0.398, 14.022], [4.852, 3.757, 21.316], [8.692, 9.004, 20.833], [4.436, 1.989, 17.176], [1.877, 8.993, 16.73], [0.718, 2.009, 21.028], [4.853, 7.255, 21.318], [9.92, 0.251, 19.245], [5.846, 8.946, 14.62], [1.453, 6.232, 15.114], [7.483, 10.496, 18.622], [3.64, 9.146, 12.414], [2.097, 3.712, 18.46], [3.39, 6.093, 13.929], [0.328, 1.879, 15.346], [8.594, 7.104, 12.08], [4.482, 10.386, 14.174], [2.106, 1.309, 15.745], [9.829, 5.909, 16.997], [8.77, 9.962, 15.472], [5.75, 8.654, 12.449], [3.941, 7.948, 14.52]]}, "structure_after_r2SCAN": {"cell_angstrom": [10.5, 10.5, 28.0], "elements": "Si Si O O Si O O Si O Si Si Si O O O O Si Si O O O O Si O O O O O Si O Si O O O O O Si O Si O Si O O O O O O O O O Si O Si Si Si Si O Si O O O O O Si Si O O O O O O Si O Hf O Hf O O O O O O O O O Hf O Hf Hf O O O O O O Hf Hf O Hf Hf O O O O O O Hf Hf O Hf Hf Hf O O Hf O Hf O O Hf O Hf O O Hf Hf O Hf O O O O O O Hf O O O O Hf O Hf O O Yb O Zr Zr O O O O Yb O O", "tags": "01100001000110100010110101011010010101101011100000010111000111101101010122212111112121121221121211112112222111212221222222221211222111221122111111111111111", "positions_angstrom": [[4.136, 7.156, 6.348], [6.864, 9.593, 12.114], [7.672, 2.372, 10.939], [8.192, 3.64, 8.666], [0.783, 10.255, 6.0], [3.46, 0.611, 9.032], [5.888, 6.121, 8.567], [2.813, 6.416, 10.716], [10.328, 5.417, 7.945], [1.398, 2.364, 6.494], [1.23, 7.497, 5.919], [8.699, 5.474, 12.449], [7.504, 9.556, 13.619], [1.045, 3.868, 6.07], [2.599, 2.706, 10.138], [9.166, 0.664, 8.865], [3.33, 0.616, 7.425], [4.938, 7.411, 8.964], [7.558, 4.891, 13.414], [4.761, 0.127, 6.886], [6.056, 2.773, 12.981], [1.794, 6.665, 18.182], [5.347, 4.935, 7.545], [3.15, 0.418, 11.605], [4.253, 4.158, 8.454], [6.137, 0.478, 11.672], [7.31, 9.97, 7.101], [1.492, 6.441, 9.793], [9.173, 8.157, 11.111], [4.71, 5.647, 6.229], [8.644, 3.399, 10.191], [0.608, 2.029, 7.875], [0.932, 1.259, 5.365], [1.046, 0.583, 10.05], [3.703, 7.352, 7.907], [3.548, 4.99, 10.787], [5.804, 9.42, 7.169], [5.15, 2.793, 10.535], [0.704, 4.768, 14.198], [8.168, 1.87, 6.72], [10.493, 1.494, 9.266], [9.794, 10.191, 6.596], [0.048, 3.546, 14.999], [6.13, 3.643, 15.396], [2.582, 6.97, 12.226], [0.265, 6.257, 5.476], [1.03, 7.616, 7.549], [5.348, 8.243, 6.101], [2.071, 10.156, 7.018], [5.714, 8.797, 8.673], [7.937, 3.423, 7.093], [10.115, 2.748, 10.198], [8.584, 0.428, 7.343], [2.582, 1.075, 10.304], [3.901, 3.642, 9.963], [0.237, 9.231, 13.514], [6.418, 3.913, 6.916], [10.377, 4.962, 6.383], [2.784, 7.264, 5.491], [4.064, 7.475, 10.336], [10.378, 8.87, 11.96], [8.689, 4.778, 10.99], [10.136, 5.335, 13.139], [0.256, 6.779, 8.714], [6.209, 2.091, 11.542], [7.941, 9.21, 10.955], [2.973, 2.084, 6.795], [9.678, 7.585, 9.642], [0.846, 8.879, 5.149], [2.081, 4.35, 13.472], [8.918, 4.305, 6.138], [6.191, 4.123, 13.871], [3.235, -0.073, 22.734], [9.854, 6.924, 21.27], [5.721, 1.675, 20.97], [8.61, 5.317, 18.571], [5.718, 5.174, 20.977], [4.312, 6.992, 19.025], [4.464, -0.069, 19.195], [4.246, 9.165, 16.996], [9.423, 8.51, 16.996], [6.17, 7.137, 15.762], [0.469, 8.673, 20.978], [4.968, 5.147, 13.588], [0.467, 5.175, 20.983], [2.881, 9.744, 15.463], [9.277, 3.394, 19.022], [1.942, 1.675, 22.362], [5.455, 3.38, 17.226], [8.483, 3.423, 22.738], [8.444, 1.68, 20.774], [10.118, 8.231, 14.613], [2.0, -0.041, 18.652], [3.197, 1.682, 20.778], [6.736, 4.823, 17.901], [9.854, 3.425, 21.267], [2.952, 1.671, 18.708], [6.798, 1.986, 17.792], [0.37, 7.117, 16.626], [8.59, 1.5, 18.613], [5.719, 8.674, 20.975], [9.714, 6.956, 19.224], [4.411, 3.432, 19.136], [3.195, 8.673, 20.781], [3.232, 3.424, 22.736], [8.441, 5.174, 20.782], [1.94, 5.173, 22.367], [2.89, 8.703, 18.512], [6.628, 9.876, 16.019], [5.678, 0.178, 17.608], [1.94, 8.673, 22.365], [8.592, 8.675, 18.771], [8.483, -0.073, 22.728], [8.482, 6.924, 22.74], [7.189, 8.673, 22.363], [7.256, 7.185, 18.528], [9.857, -0.075, 21.261], [6.042, 3.423, 22.788], [3.192, 5.174, 20.78], [7.191, 1.675, 22.358], [3.232, 6.924, 22.735], [4.607, -0.075, 21.264], [6.044, -0.074, 22.788], [0.792, 3.423, 22.794], [2.903, 5.051, 18.668], [7.189, 5.173, 22.365], [4.182, 5.09, 17.064], [5.689, 6.536, 17.537], [0.794, -0.074, 22.788], [0.792, 6.926, 22.798], [6.041, 6.925, 22.79], [1.83, 9.386, 13.704], [9.328, 1.084, 16.654], [10.14, 0.23, 14.031], [4.604, 3.424, 21.263], [8.443, 8.671, 20.78], [4.288, 1.659, 17.135], [1.767, 8.638, 16.703], [0.469, 1.676, 20.975], [4.604, 6.922, 21.264], [9.707, -0.073, 19.205], [5.751, 8.69, 14.619], [1.319, 6.001, 15.138], [7.286, 10.219, 18.668], [3.568, 9.089, 12.409], [1.92, 3.362, 18.382], [3.242, 5.954, 13.922], [0.24, 1.653, 15.385], [8.511, 7.024, 12.054], [4.41, 10.165, 14.241], [1.969, 0.975, 15.828], [9.625, 5.613, 16.95], [8.685, 9.756, 15.475], [5.663, 8.518, 12.438], [3.788, 7.802, 14.533]]}, "run_times": ["melt and quench of 2 cells with the learned potential PET-MAD, 64 runs (155 atoms): 2,494 to 3,785 s each on 4 vCPUs (AMD EPYC, Intel Xeon).", "r²SCAN relaxation in VASP, 128 runs (155 atoms): 905 to 5,719 s each on 16 vCPUs (AMD EPYC, Intel Xeon).", "HSE06 single point in VASP, 4 runs (155 atoms): 1,157 to 1,692 s each on 16 vCPUs (AMD EPYC, Intel Xeon)."]}